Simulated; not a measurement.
{"material": "amorphous SiO₂/largely crystalline HfO₂ with an oxide layer of 50% Ba and 50% P", "family": "dipole layers between amorphous silica and largely crystalline hafnia", "design": {"dopant": "P", "codopant": "Ba", "share": 50}, "added_cations_1e14_per_cm2": {"Ba": 3.63, "P": 3.63}, "method": "Learned potentials made this structure. NEP89 quenched the two films, and PET-MAD relaxed them, and then, with every mass set to 25 u, melted the middle of the stack at 5000 K, held it at 3200 K for 4.5 ps, cooled it to 1400 K in 9 ps and then to 100 K, and relaxed it. r²SCAN at 500 eV (PAW, Γ point, dipole correction) then relaxed it for up to 12 steps, towards 0.12 eV/Å. Atoms tagged 0 stayed where the potentials put them, and those tagged 2 moved as one body. The undoped stacks' and crystalline oxides' values were calculated beforehand in the DFT code, with the same PAW files. A threshold shift is the vacuum step of a blank, which is the same stack with a layer of HfO₂, less this stack's. In trials with P alone, no chain of bonds joined the silica to the hafnia in 3 of 16 cells. The shift of such a cell is that of two separate faces with the oxide between them, and not of a bonded gate stack.", "check_against_measurements": "This method missed its check: for six elements, differences between mean shifts were 0.32 V off, where 0.25 was allowed and predicting no change gives 0.44. That supports a large change's direction, and not its size. The other quantities are unchecked. No measured shift was compared for Ba. No measured shift was compared for P.", "limits": "There is no silicon channel, gate metal or fixed charge, and the layer was put at the interface by hand. The potentials have no explicit long-range electrostatics. PET-MAD's energies favour large dipoles more than r²SCAN's do, so it probably exaggerates differences between layers. The slab's free faces can set its gap. The melt's height is fixed by an assumed volume for each oxide, which the added thickness mostly repeats.", "note": "This is one small glass. Its step scatters from glass to glass by 0.6 to 1.2 V, depending on the layer, so only the mean of many is a prediction. A state's shares are as the DFT code divides it among the atoms, and another division would give other shares.", "zero_of_the_shifts": "The blank only adds HfO₂ to HfO₂, which should shift nothing, yet its vacuum step lies 0.26 ± 0.05 V from that of the stack with no layer, for an unknown cause. So the zero of these shifts is unsure by about that much, and those from the blank were mostly more negative than the measured ones.", "threshold_shift_of_all_cells_V": {"mean": -0.84, "standard_error": 0.082, "cells": 128, "mean_from_the_stack_with_no_layer": -0.575}, "r2SCAN": {"vacuum_step_hafnia_less_silica_eV": -0.791, "slab_gap_eV": 4.213, "highest_filled_state_shares": {"Si": 0.0, "O": 0.93, "Hf": 0.05, "Ba": 0.02, "P": 0.0}, "lowest_empty_state_shares": {"Si": 0.0, "O": 0.41, "Hf": 0.59, "Ba": 0.0, "P": 0.0}, "threshold_shift_V": -0.682, "largest_force_left_eV_per_angstrom": 0.514, "dopants": {"Ba": {"effective_coordination_number": 6.25, "oxygen_bond_angstrom": 2.799, "share_of_its_oxygens_on_Si": 0.05, "share_of_its_oxygens_on_Hf": 0.52}, "P": {"effective_coordination_number": 3.88, "oxygen_bond_angstrom": 1.54, "share_of_its_oxygens_on_Si": 0.13, "share_of_its_oxygens_on_Hf": 0.27}}, "Si_O_Si_bridges": 47, "oxygens_on_one_Si": 2, "O_O_bonds": 0}, "structure_from_the_learned_potentials": {"cell_angstrom": [10.5, 10.5, 30.0], "elements": "Si Si O O O O O Si O O Si O O O Si O O O Si O O Si Si O O O O Si O O O O Si O Si O Si O Si O O O O O Si O Si Si Si O O Si Si O O O O O O Si O O O O O Si O Si Si O Si O O O O Hf O Hf Hf Hf O O O O O O Hf Hf Hf O O O Hf Hf Hf O O O O O Hf O O O O Hf Hf O O Hf O Hf O O O Hf Hf O O O Hf Hf O O Hf O Hf Hf O Hf O Hf O O O O O O O O O O O O O O O O Ba O Ba O O O O Ba O P O O Ba P P O O P", "tags": "0001110101000000110010010001101100011110110111111000000001011011000101102221221221121121121221121121222211112222121212121211112221221111111122221111111111111111111111", "positions_angstrom": [[7.484, 8.54, 6.216], [7.099, 0.85, 6.204], [1.597, 6.34, 5.874], [5.57, 0.484, 12.006], [5.648, 4.579, 12.122], [8.288, 10.496, 11.489], [4.735, 9.194, 8.882], [1.436, 7.97, 11.08], [6.748, 2.186, 5.338], [0.338, 0.649, 10.962], [2.865, 2.581, 6.341], [6.34, 3.605, 7.448], [8.898, 7.745, 6.262], [1.711, 3.65, 5.904], [1.023, 4.974, 6.515], [5.766, 0.5, 7.104], [3.032, 5.094, 12.388], [8.226, 4.75, 11.964], [5.43, 6.338, 5.979], [4.28, 2.982, 5.701], [7.068, 2.451, 11.169], [6.027, 9.98, 8.354], [9.657, 0.68, 8.034], [9.958, 2.954, 11.471], [5.428, 6.012, 7.594], [2.886, 7.628, 7.83], [1.308, 4.886, 8.117], [4.138, 4.091, 11.811], [1.519, 6.582, 10.236], [9.919, 5.189, 6.323], [6.61, 0.351, 9.577], [0.338, 5.203, 12.656], [6.574, 5.019, 8.231], [10.076, 2.051, 8.829], [5.82, 3.424, 5.908], [1.658, 2.843, 10.157], [6.904, 0.822, 11.087], [4.06, 2.649, 12.542], [1.783, 5.873, 13.04], [6.456, 7.503, 5.55], [3.699, 1.269, 10.334], [9.981, 5.082, 10.082], [7.07, 8.876, 7.764], [1.809, 7.443, 12.582], [6.93, 4.087, 11.257], [6.676, 4.716, 9.79], [9.784, 4.551, 11.598], [4.066, 1.15, 11.937], [9.689, 10.027, 10.736], [3.097, 2.569, 7.94], [2.08, 8.963, 5.744], [1.762, 10.338, 6.575], [2.645, 7.499, 6.226], [8.332, 1.097, 7.224], [2.472, 10.2, 8.018], [7.482, 9.965, 5.404], [10.321, 6.966, 8.274], [2.521, 8.868, 10.266], [4.007, 6.961, 5.536], [0.569, 5.856, 9.186], [2.946, 0.388, 12.87], [2.395, 1.121, 5.82], [9.408, 10.008, 9.131], [3.973, 3.861, 10.192], [0.201, 0.15, 6.904], [9.241, 6.435, 7.153], [7.943, 5.784, 7.844], [0.241, 2.133, 10.332], [3.154, 8.936, 8.752], [10.435, 8.638, 11.158], [3.132, 2.611, 9.556], [5.884, 4.93, 5.252], [5.601, 4.2, 22.732], [5.603, 7.701, 22.725], [8.128, 0.707, 22.926], [0.085, 7.694, 20.604], [8.125, 7.705, 22.923], [4.344, 0.7, 24.309], [5.582, 0.741, 20.669], [9.594, 4.203, 24.321], [2.874, 7.697, 22.916], [8.057, 7.978, 15.817], [4.215, 5.944, 20.754], [0.354, 0.713, 22.728], [1.501, 2.5, 21.062], [1.5, 5.97, 20.959], [4.346, 4.198, 24.315], [8.101, 2.43, 18.999], [2.696, 9.352, 19.335], [5.634, 2.452, 24.689], [1.937, 5.765, 14.677], [0.35, 4.201, 22.738], [9.594, 7.704, 24.31], [7.988, 5.974, 19.321], [0.003, 4.227, 20.607], [3.195, 2.446, 24.744], [9.503, 2.414, 20.621], [3.908, 7.633, 18.926], [0.386, 9.455, 24.672], [6.772, 9.462, 21.135], [1.762, 9.451, 23.205], [0.352, 7.699, 22.727], [2.878, 0.704, 22.919], [3.195, 9.448, 24.73], [9.447, 6.004, 20.873], [0.132, 0.694, 20.587], [5.342, 4.152, 20.525], [9.172, 4.343, 19.039], [8.444, 5.959, 24.743], [9.598, 0.704, 24.312], [5.605, 0.711, 22.73], [1.758, 2.451, 23.218], [1.536, 9.388, 21.062], [5.634, 9.452, 24.677], [8.377, 2.633, 17.132], [7.01, 5.953, 23.214], [2.583, 2.591, 19.287], [8.126, 4.204, 22.935], [3.866, 4.231, 19.011], [3.196, 5.953, 24.74], [5.303, 7.687, 20.564], [7.013, 9.455, 23.213], [6.644, 4.092, 19.038], [2.718, 7.854, 15.896], [8.068, 9.461, 19.543], [6.706, 2.464, 21.095], [4.343, 7.698, 24.304], [1.758, 5.948, 23.217], [8.447, 9.454, 24.741], [2.713, 5.932, 19.262], [0.385, 5.955, 24.689], [7.01, 2.454, 23.22], [1.66, 0.669, 19.2], [5.087, 1.478, 16.503], [4.277, 9.591, 20.552], [7.456, 6.069, 17.312], [6.714, 5.961, 20.961], [1.312, 4.156, 19.039], [9.156, 7.766, 19.042], [9.494, 9.448, 20.983], [8.446, 2.453, 24.748], [5.634, 5.952, 24.681], [0.386, 2.45, 24.692], [2.875, 4.2, 22.932], [9.772, 6.202, 16.257], [7.702, 5.551, 14.93], [9.328, 0.484, 18.963], [3.648, 10.261, 17.654], [0.198, 8.626, 16.325], [3.152, 0.416, 15.333], [6.125, 3.9, 16.235], [2.254, 5.706, 17.134], [0.988, 10.19, 14.334], [4.32, 5.928, 15.692], [6.62, 7.917, 19.081], [0.159, 3.755, 16.34], [1.636, 2.171, 14.278], [2.871, 6.346, 15.873], [1.378, 7.81, 18.99], [6.779, 0.636, 19.081], [5.458, 8.236, 16.635], [3.689, 0.999, 16.701], [2.037, 0.74, 14.168], [2.737, 2.097, 17.229], [4.227, 2.202, 20.392], [8.27, 6.455, 15.996]]}, "structure_after_r2SCAN": {"cell_angstrom": [10.5, 10.5, 30.0], "elements": "Si Si O O O O O Si O O Si O O O Si O O O Si O O Si Si O O O O Si O O O O Si O Si O Si O Si O O O O O Si O Si Si Si O O Si Si O O O O O O Si O O O O O Si O Si Si O Si O O O O Hf O Hf Hf Hf O O O O O O Hf Hf Hf O O O Hf Hf Hf O O O O O Hf O O O O Hf Hf O O Hf O Hf O O O Hf Hf O O O Hf Hf O O Hf O Hf Hf O Hf O Hf O O O O O O O O O O O O O O O O Ba O Ba O O O O Ba O P O O Ba P P O O P", "tags": "0001110101000000110010010001101100011110110111111000000001011011000101102221221221121121121221121121222211112222121212121211112221221111111122221111111111111111111111", "positions_angstrom": [[7.484, 8.54, 6.216], [7.099, 0.85, 6.204], [1.597, 6.34, 5.874], [5.648, 0.47, 11.965], [5.684, 4.506, 12.12], [8.337, 10.498, 11.463], [4.735, 9.194, 8.882], [1.436, 7.959, 11.055], [6.748, 2.186, 5.338], [0.396, 0.612, 10.898], [2.865, 2.581, 6.341], [6.34, 3.605, 7.448], [8.898, 7.745, 6.262], [1.711, 3.65, 5.904], [1.023, 4.974, 6.515], [5.766, 0.5, 7.104], [3.067, 5.076, 12.134], [8.25, 4.753, 11.892], [5.43, 6.338, 5.979], [4.28, 2.982, 5.701], [7.127, 2.444, 11.11], [6.027, 9.98, 8.354], [9.657, 0.68, 8.034], [9.986, 2.909, 11.462], [5.428, 6.012, 7.594], [2.886, 7.628, 7.83], [1.308, 4.886, 8.117], [4.191, 4.021, 11.732], [1.517, 6.567, 10.219], [9.919, 5.189, 6.323], [6.652, 0.351, 9.546], [0.377, 5.169, 12.558], [6.574, 5.019, 8.231], [10.076, 2.051, 8.829], [5.82, 3.424, 5.908], [1.709, 2.816, 10.161], [6.965, 0.817, 11.051], [4.05, 2.592, 12.481], [1.842, 5.81, 12.861], [6.456, 7.503, 5.55], [3.735, 1.194, 10.286], [9.988, 5.021, 10.026], [7.07, 8.876, 7.764], [1.835, 7.411, 12.539], [6.96, 4.069, 11.221], [6.664, 4.737, 9.786], [9.797, 4.507, 11.546], [4.134, 1.086, 11.885], [9.724, 10.008, 10.712], [3.097, 2.569, 7.94], [2.08, 8.963, 5.744], [1.762, 10.338, 6.575], [2.645, 7.499, 6.226], [8.332, 1.097, 7.224], [2.472, 10.2, 8.018], [7.482, 9.965, 5.404], [10.321, 6.966, 8.274], [2.525, 8.855, 10.257], [4.007, 6.961, 5.536], [0.564, 5.847, 9.174], [3.094, 0.221, 12.794], [2.395, 1.121, 5.82], [9.414, 9.996, 9.111], [4.088, 3.764, 10.119], [0.201, 0.15, 6.904], [9.241, 6.435, 7.153], [7.943, 5.784, 7.844], [0.284, 2.112, 10.316], [3.154, 8.936, 8.752], [10.431, 8.598, 11.11], [3.172, 2.551, 9.541], [5.884, 4.93, 5.252], [5.896, 3.927, 22.219], [5.899, 7.428, 22.212], [8.424, 0.434, 22.413], [0.376, 7.426, 20.09], [8.421, 7.432, 22.41], [4.64, 0.427, 23.796], [5.861, 0.458, 20.166], [9.89, 3.93, 23.808], [3.17, 7.424, 22.403], [8.302, 7.434, 15.065], [4.526, 5.688, 20.314], [0.649, 0.44, 22.214], [1.807, 2.199, 20.556], [1.778, 5.696, 20.483], [4.641, 3.925, 23.801], [8.358, 2.144, 18.562], [3.012, 9.076, 18.834], [5.93, 2.179, 24.176], [2.088, 5.589, 14.452], [0.646, 3.928, 22.225], [9.89, 7.431, 23.797], [8.282, 5.695, 18.793], [0.301, 3.941, 20.091], [3.49, 2.173, 24.23], [9.811, 2.133, 20.131], [4.222, 7.359, 18.47], [0.682, 9.182, 24.159], [7.073, 9.192, 20.623], [2.058, 9.178, 22.692], [0.648, 7.426, 22.214], [3.174, 0.431, 22.405], [3.491, 9.175, 24.217], [9.74, 5.73, 20.32], [0.457, 0.423, 20.064], [5.645, 3.888, 20.041], [9.455, 4.039, 18.514], [8.74, 5.686, 24.229], [9.893, 0.432, 23.799], [5.901, 0.438, 22.217], [2.054, 2.178, 22.704], [1.834, 9.141, 20.544], [5.929, 9.179, 24.163], [8.5, 2.274, 16.671], [7.306, 5.68, 22.701], [2.915, 2.327, 18.795], [8.421, 3.931, 22.422], [4.172, 3.979, 18.578], [3.491, 5.68, 24.227], [5.616, 7.424, 20.061], [7.308, 9.182, 22.7], [6.919, 3.812, 18.533], [3.088, 7.614, 15.56], [8.374, 9.198, 19.047], [7.025, 2.177, 20.57], [4.639, 7.425, 23.791], [2.054, 5.675, 22.704], [8.743, 9.181, 24.228], [3.032, 5.672, 18.835], [0.68, 5.682, 24.175], [7.306, 2.182, 22.706], [1.975, 0.405, 18.636], [5.173, 0.778, 15.33], [4.571, 9.324, 20.069], [7.654, 5.776, 16.795], [7.026, 5.685, 20.437], [1.613, 3.857, 18.549], [9.45, 7.512, 18.519], [9.793, 9.181, 20.474], [8.742, 2.18, 24.235], [5.93, 5.679, 24.168], [0.682, 2.177, 24.178], [3.17, 3.927, 22.419], [10.07, 5.958, 16.027], [8.333, 4.827, 14.636], [9.628, 0.222, 18.461], [4.109, 9.962, 17.226], [0.48, 8.34, 15.814], [2.713, -0.0, 15.286], [6.33, 3.442, 15.79], [2.637, 5.447, 16.783], [0.876, 10.009, 13.764], [4.59, 5.634, 15.18], [6.93, 7.649, 18.572], [0.214, 3.472, 15.881], [1.645, 1.953, 14.05], [3.188, 6.101, 15.521], [1.685, 7.544, 18.508], [7.044, 0.354, 18.564], [5.818, 7.96, 16.101], [3.939, 0.575, 16.154], [1.97, 0.508, 13.912], [3.439, 1.869, 16.815], [4.535, 1.937, 19.923], [8.606, 6.013, 15.545]]}, "run_times": ["melt and quench of 2 cells with the learned potential PET-MAD, 64 runs (166 atoms): 2,567 to 7,205 s each on 4 vCPUs (AMD EPYC, Intel Xeon).", "r²SCAN relaxation, 128 runs (166 atoms): 124 to 1,775 s each on 16 vCPUs (AMD EPYC, Intel Xeon).", "HSE06 single point, 4 runs (166 atoms): 391 to 830 s each on 16 vCPUs (AMD EPYC)."]}